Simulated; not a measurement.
{"formula": "NbMnCo", "space_group": "Imma", "property": "magnetic moments under pressure", "method": {"name": "r²SCAN, from cells of slightly less and more volume with the shape and atoms relaxed, at 0 K", "program": "dft", "known_error": "In our tests of r²SCAN on three strongly magnetic metals, the net moment's fall with pressure was within 12% of the measured one in two of them, but three times too small in YFe₂, and in 29 crystals whose d ln m/d ln V was 1 or more, another meta-GGA found no magnetic order in half, and typically differed by a factor of two in the rest."}, "notes": ["r²SCAN can give V, Cr or Mn moments that are too large, or that the real metal lacks, and may then make it far too soft. In one test, on ten metals in which a third or more of the atoms were of those elements and had at least 1 μB, three bulk moduli were 24 to 43% below the measured ones, and the rest within 18%.", "The remaining notes are on the crystal's structure and ground state.", "r²SCAN puts the magnetic metals Cr, Fe and Co too low in energy beside many of their compounds, so one that has been made can seem unstable, most of all where that element is among its competing phases.", "r²SCAN can give a metal moments that are too large, or that the real one lacks, and can choose the wrong order."], "structure": {"cell": {"a": 4.789, "b": 4.912, "c": 6.809}, "sites": [["Nb", "4e", 0, 0.25, 0.6285], ["Mn", "4c", 0.25, 0.25, 0.25], ["Co", "4a", 0, 0, 0]], "relaxed_in": "r²SCAN", "starting_structure": "a calculated one from the Alexandria database"}, "values": {"log_moment_slope_with_log_volume": 1.88, "hydrostatic_bulk_modulus_GPa": 177}, "ground_state": {"method": "r²SCAN", "program": "dft", "energy_above_hull_meV_per_atom": 101, "magnetic_order": "antiferromagnetic"}, "notes_on_the_results": {"notes": ["With 2% less and more volume (steps of 0.02 in ln V), and the shape and atoms relaxed, in the same magnetic order, the pressure changes by +3.71 and −3.37 GPa, which is a bulk modulus of 177 GPa. Each 1% of volume changes a by 0.42%, b by 0.34% and c by 0.25%.", "The integral of the spin density's size, which is 1.18 μB per atom, changes by −3.81% when squeezed and by +3.71% when stretched, so d ln m/d ln V is 1.88."]}, "run_times": {"this_property": ["r²SCAN relaxation in a fixed cell, 6 runs (6 atoms, 1,152 k-points, spin-polarised): from 26 s to 44 s (both of those: 3 steps) on 16 vCPUs (AMD EPYC), summing to 3.3 min."]}}